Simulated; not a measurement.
{"formula": "Li(O2)4", "space_group": "R-3m", "property": "magnetic moments under pressure", "method": {"name": "r²SCAN, from cells of slightly less and more volume with the shape and atoms relaxed, at 0 K", "program": "dft", "known_error": "In our tests of r²SCAN on three strongly magnetic metals, the net moment's fall with pressure was within 12% of the measured one in two of them, but three times too small in YFe₂, and in 29 crystals whose d ln m/d ln V was 1 or more, another meta-GGA found no magnetic order in half, and typically differed by a factor of two in the rest."}, "notes": ["The remaining notes are on the crystal's structure and ground state.", "r²SCAN can give a metal moments that are too large, or that the real one lacks, and can choose the wrong order."], "caution": "The crystal's structure or ground state is in some doubt; see the notes after the results.", "values": {"log_moment_slope_with_log_volume": 0.18, "hydrostatic_bulk_modulus_GPa": 19.0}, "structure": {"cell": {"a": 5.764, "c": 11.387}, "sites": [["Li", "3a", 0, 0, 0], ["O", "6c", 0, 0, 0.4472], ["O", "18h", 0.1661, 0.8339, 0.7789]], "relaxed_in": "r²SCAN", "starting_structure": "a calculated one from the Materials Project"}, "ground_state": {"method": "r²SCAN", "program": "dft", "energy_above_hull_meV_per_atom": 56, "magnetic_order": "ferrimagnetic", "kind_of_order_is_decided_in_this_method": false}, "notes_on_the_results": {"notes": ["With 2% less and more volume (steps of 0.02 in ln V), and the shape and atoms relaxed, in the same magnetic order, the pressure changes by +0.40 and −0.36 GPa, which is a bulk modulus of 19.0 GPa. Each 1% of volume changes a by 0.39% and c by 0.21%.", "The integral of the spin density's size, which is 0.77 μB per atom, changes by −0.37% when squeezed and by +0.35% when stretched, so d ln m/d ln V is 0.18. The net moment doesn't change.", "The remaining notes are on the crystal's structure and ground state.", "The crystal's relaxation moved far from the starting structure.", "The crystal's relaxation began in space group C2 with 9 atoms in the primitive cell, and ended within 0.03 Å of the higher symmetry of space group R-3m.", "The magnetic order is undecided, since the lowest states are too close to rank with confidence.", "The crystal's O₂ or O₃ groups have unpaired electrons, which r²SCAN spreads into a band. The superoxides of K, Rb and Cs are really insulators (Kováčik et al., 2012, arXiv:1206.1423), and this crystal may well be one too."]}, "run_times": {"this_property": ["r²SCAN relaxation in a fixed cell, 7 runs (9 atoms, 384 k-points, spin-polarised): from 9 s (2 steps) to 27 s (5 steps) on 16 vCPUs, summing to 2.3 min."]}}